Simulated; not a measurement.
{"property": "binding energies and charge levels of a defect pair", "host": "rock-salt MgO", "formula": "MgO", "space_group": "Fm-3m", "defect": "Sc on a site of Mg next to Ti on a site of Mg", "symbol": "Sc_Mg–Ti_Mg", "method": "The defects' values and the gaps are calculated by DFT, and not measured. The main ones are the hybrid HSE06's, with PBE0's and r²SCAN's beside them where those were obtained. The program is the DFT code, a plane-wave PAW code, at 420 eV, with one mean-value k-point in each supercell. In every functional the cell is held at r²SCAN's lattice, and the host's sites and the distances between them are r²SCAN's. At each charge r²SCAN relaxed many starts in the small cell (sites, bonds made or broken, spins and random moves), and the best of those in the main cell. HSE06 then relaxed the best few at the charges that might be stable, with further starts where a carrier might settle on one atom. PBE0, whose gap is wider, relaxed HSE06's lowest states again. Charged cells have Kumagai and Oba's correction (Phys. Rev. B 89, 195205), by our own code, with the static permittivity. Band edges are the perfect crystal's in the same functional, a hybrid's from a coarse mesh plus r²SCAN's change to a fine one, and they aren't shifted to the measured gap. As a check of the size, r²SCAN's lowest structures were relaxed again in the large cell. There is no spin–orbit coupling, dispersion term or vibrational energy. Each run's spin is collinear and fixed. Open shells with no net spin were tried only on dangling bonds in a covalent crystal, or where some moments had turned over by themselves. Holes on separate anions were mostly tried only with parallel spins, so their net spin is undecided.", "known_error": "Against 60 measured levels of pairs, most of them in Si and none a deep one in an oxide, this method's HSE06 missed by 0.09 eV on average and by at most 0.42, so close levels or spins may be in the wrong order, and 14 of the 60 came out metastable or at or beyond a band's edge. Against 18 measured binding energies HSE06 missed by 0.21 eV on average and by at most 0.74, nearly always binding too strongly. Other functionals' values weren't checked against measurements. Levels in wide-gap oxides and nitrides are probably less sure, since they move with the share of exact exchange. The large cell moved about 95% of r²SCAN's levels and bindings by 0.09 eV or less, though it tends to move a layered host's further. Searching 61 defects again, with three times the random moves, found a lower state in HSE06 for 5 of them, by 0.2 to 0.5 eV, and at 7 of 183 stable charges.", "definitions": "The two parts are nearest neighbours of their kinds of site, and an interstitial lies beside its partner or on an atom beside it. A binding energy is the separate parts' energy less the pair's, so it's positive where they attract. At a fixed charge the parts share it in the cheapest way that their counted states allow, which may leave a hole (h⁺) or an electron (e⁻) to the crystal. At a given Fermi level each has its own stable charge, and electrons come and go at that level. A neutral defect is the lowest of its neutral state and its charged ones with their carriers given to the crystal, at the band's edge or self-trapped. Each charge has the lowest sites, shape and spin that were found for it, so a level may join states on unlike sites. Levels are thermodynamic. Stable charges, structures and unlabelled values are HSE06's. A level at or just beyond an edge is of a localised state, and may lie inside the real gap, above all where HSE06's is too narrow. Another functional's values are for the same charges, from its own valence band, and may lie outside its own gap. They're left out where no such state was obtained in it, or its lowest isn't counted. A state isn't counted if a carrier has over 30% of its weight spread on the far half of the atoms, so shallow, hydrogen-like levels are missing, and such a donor or acceptor shows as charged across the gap. Nor is one in which the host breaks down at an extreme charge, by joining its anions with more holes than the parts bring or by further atoms leaving their sites, though most that have a milder charge's shape do count, as do most pairs with v_O at +2. Such states weren't searched in full. A state's energy is its cell's less the perfect cell's, with its electrons exchanged at the valence band's top and no reservoir for its atoms. Its nearest atoms are in Å from its middle. An atom's moment is the spin in its share of the cell, which can be a neighbour's dangling bond's. A small v is a vacancy.", "notes_with_values_in_HSE06_unless_they_name_another_method": [], "band_gap_eV": {"HSE06": 6.54, "PBE0": 7.28, "r2SCAN": 5.68}, "binding_energies": {"at_fixed_charge": [{"reaction": "Sc_Mg(+1) + Ti_Mg(+2) → Sc_Mg–Ti_Mg(+3)", "binding_eV": {"HSE06": -0.89, "PBE0": -0.89, "r2SCAN": -0.9, "r2SCAN_in_the_large_cell": -0.87}}, {"reaction": "Sc_Mg(+1) + Ti_Mg(+1) → Sc_Mg–Ti_Mg(+2)", "binding_eV": {"HSE06": -0.41, "PBE0": -0.41, "r2SCAN": -0.38, "r2SCAN_in_the_large_cell": -0.36}}, {"reaction": "Sc_Mg(+1) + Ti_Mg(0) → Sc_Mg–Ti_Mg(+1)", "binding_eV": {"HSE06": 0.21, "PBE0": 0.21, "r2SCAN": 0.35, "r2SCAN_in_the_large_cell": 0.36}}, {"reaction": "Sc_Mg(0) + Ti_Mg(0) → Sc_Mg–Ti_Mg(0)", "binding_eV": {"HSE06": 0.81, "PBE0": 0.8, "r2SCAN": 1.19, "r2SCAN_in_the_large_cell": 1.19}}], "by_fermi_level_in_HSE06": [{"fermi_level": "the valence band's top", "reaction": "Sc_Mg(+1) + Ti_Mg(+2) → Sc_Mg–Ti_Mg(+3)", "binding_eV": {"HSE06": -0.89}}, {"fermi_level": "mid-gap", "reaction": "Sc_Mg(+1) + Ti_Mg(+1) → Sc_Mg–Ti_Mg(+2)", "binding_eV": {"HSE06": -0.41}}, {"fermi_level": "the conduction band's bottom", "reaction": "Sc_Mg(0) + Ti_Mg(0) → Sc_Mg–Ti_Mg(0)", "binding_eV": {"HSE06": 0.81}}], "between_neutral_defects_in_HSE06": {"binding_eV": {"HSE06": 0.81}, "with_their_carriers_in_the_crystal": []}, "further_apart_in_r2SCAN": {"charge": 3, "about": "Some pairings beyond nearest neighbours, on the nearest pair's kinds of site, each relaxed once at its spin, with no search. A negative energy means that it's bound more strongly.", "pairings": [{"sites_apart_Å": 4.21, "energy_above_the_nearest_pair_eV": {"r2SCAN": -0.16}}]}}, "stable_charges_in_HSE06": [3, 2, 1, 0], "charge_transition_levels": [{"transition": "(+3/+2)", "above_valence_band_eV": {"HSE06": 2.59, "PBE0": 2.97, "r2SCAN": 2.08, "r2SCAN_in_the_large_cell": 2.1}, "below_conduction_band_in_HSE06_eV": 3.95}, {"transition": "(+2/+1)", "above_valence_band_eV": {"HSE06": 4.33, "PBE0": 4.71, "r2SCAN": 3.49, "r2SCAN_in_the_large_cell": 3.51}, "below_conduction_band_in_HSE06_eV": 2.21}, {"transition": "(+1/0)", "above_valence_band_eV": {"HSE06": 5.67, "PBE0": 6.06, "r2SCAN": 4.72, "r2SCAN_in_the_large_cell": 4.72}, "below_conduction_band_in_HSE06_eV": 0.87}], "parts_alone": {"Sc_Mg": {"stable_charges_in_HSE06": [1, 0], "charge_transition_levels": [{"transition": "(+1/0)", "above_valence_band_eV": {"HSE06": 6.27, "PBE0": 6.65, "r2SCAN": 5.56, "r2SCAN_in_the_large_cell": 5.56}, "below_conduction_band_in_HSE06_eV": 0.27}]}, "Ti_Mg": {"stable_charges_in_HSE06": [2, 1, 0], "charge_transition_levels": [{"transition": "(+2/+1)", "above_valence_band_eV": {"HSE06": 3.08, "PBE0": 3.45, "r2SCAN": 2.6, "r2SCAN_in_the_large_cell": 2.61}, "below_conduction_band_in_HSE06_eV": 3.46}, {"transition": "(+1/0)", "above_valence_band_eV": {"HSE06": 4.95, "PBE0": 5.34, "r2SCAN": 4.23, "r2SCAN_in_the_large_cell": 4.23}, "below_conduction_band_in_HSE06_eV": 1.59}]}}, "states": [{"method": "HSE06", "charge": 3, "stable_for_fermi_levels_eV": [0.0, 2.59], "net_spin_μB": 0, "structure": "One Ti lies on a 6-fold site of Mg, with 6 O at 1.93 to 2.03 Å. One Sc lies on a 6-fold site of Mg, with 6 O at 2.05 to 2.14 Å. Those two atoms are 3.09 Å apart.", "energy_eV": {"HSE06": -797.706}, "of_which_Kumagai_Oba_correction_eV": 2.047, "nearest_atoms": ["Ti 0.00 1.09 -1.09", "Sc 0.00 -1.09 1.09", "O 0.00 1.05 -3.02", "O 0.00 3.02 -1.05", "O 1.97 1.05 -1.05", "O -1.97 1.05 -1.05", "O 0.00 1.04 0.94", "O 0.00 -0.94 -1.04", "O 0.00 -3.14 1.04", "O 0.00 -1.04 3.14", "O -2.08 -1.04 1.04", "O 2.08 -1.04 1.04"]}, {"method": "HSE06", "charge": 2, "stable_for_fermi_levels_eV": [2.59, 4.33], "net_spin_μB": 1, "structure": "One Sc lies on a 6-fold site of Mg, with 6 O at 2.08 to 2.12 Å. One Ti lies on a 6-fold site of Mg, with 6 O at 2.01 to 2.12 Å. Those two atoms are 3.02 Å apart. Its largest moments, in μB, are 0.86 on Ti.", "energy_eV": {"HSE06": -795.111}, "of_which_Kumagai_Oba_correction_eV": 1.014, "nearest_atoms": ["Sc -1.07 0.00 1.07", "Ti 1.07 0.00 -1.07", "O 1.04 2.01 -1.04", "O 1.04 -2.00 -1.04", "O 1.05 0.00 -3.13", "O 3.13 0.00 -1.05", "O -1.05 0.00 3.14", "O -3.14 0.00 1.05", "O -1.05 -2.08 1.04", "O -1.05 2.09 1.04", "O -1.05 0.00 -1.06", "O 1.05 0.00 1.05"], "next_state_found": {"method": "HSE06", "higher_by_eV": {"HSE06": 0.09}, "net_spin_μB": 1, "structure": "One Sc lies on a 6-fold site of Mg, with 6 O at 2.06 to 2.14 Å. One Ti lies on a 6-fold site of Mg, with 6 O at 1.97 to 2.12 Å. Those two atoms are 3.07 Å apart. Its largest moments, in μB, are 0.88 on Ti."}}, {"method": "HSE06", "charge": 1, "stable_for_fermi_levels_eV": [4.33, 5.67], "net_spin_μB": 2, "structure": "One Sc lies on a 6-fold site of Mg, with 6 O at 2.10 to 2.13 Å. One Ti lies on a 6-fold site of Mg, with 6 O at 2.13 to 2.16 Å. Those two atoms are 2.88 Å apart. Its largest moments, in μB, are 1.54 on Ti and 0.12 on Sc.", "energy_eV": {"HSE06": -790.778}, "of_which_Kumagai_Oba_correction_eV": 0.33, "nearest_atoms": ["Sc -1.02 0.00 1.02", "Ti 1.02 0.00 -1.02", "O -1.05 -2.10 1.05", "O -1.05 2.10 1.05", "O 1.08 0.00 1.14", "O -1.14 0.00 -1.08", "O 1.03 -2.13 -1.03", "O 1.03 2.13 -1.03", "O -3.15 0.00 1.06", "O -1.06 0.00 3.15", "O 1.03 0.00 -3.17", "O 3.17 0.00 -1.03"]}, {"method": "HSE06", "charge": 0, "stable_for_fermi_levels_eV": [5.67, 6.54], "net_spin_μB": 3, "structure": "One Sc lies on a 6-fold site of Mg, with 6 O at 2.12 to 2.22 Å and 1 Ti at 2.70 Å. One Ti lies on a 6-fold site of Mg, with 6 O at 2.17 to 2.24 Å and 1 Sc at 2.70 Å. Those two atoms are 2.70 Å apart. Its largest moments, in μB, are 1.94 on Ti and 0.46 on Sc.", "energy_eV": {"HSE06": -785.106}, "of_which_Kumagai_Oba_correction_eV": 0, "nearest_atoms": ["Sc -0.96 -0.96 0.00", "Ti 0.96 0.96 0.00", "O 1.15 -1.20 0.00", "O -1.20 1.15 0.00", "O -1.05 -1.05 -2.13", "O -1.05 -1.05 2.13", "O 1.05 1.05 2.20", "O 1.05 1.05 -2.20", "O -1.04 -3.17 0.00", "O -3.17 -1.04 0.00", "O 3.19 1.04 0.00", "O 1.04 3.19 0.00", "Mg -1.05 1.09 -2.14", "Mg 1.09 -1.06 2.14", "Mg -1.06 1.09 2.14", "Mg 1.09 -1.06 -2.14"], "next_state_found": {"method": "HSE06", "higher_by_eV": {"HSE06": 0.32}, "net_spin_μB": 1, "structure": "One Sc lies on a 6-fold site of Mg, with 6 O at 2.13 to 2.22 Å and 1 Ti at 2.74 Å. One Ti lies on a 6-fold site of Mg, with 6 O at 2.17 to 2.22 Å and 1 Sc at 2.74 Å. Those two atoms are 2.74 Å apart. Its largest moments, in μB, are 1.25 on Ti and -0.37 on Sc. With opposed moments it may be a broken-symmetry stand-in, in which case the true spin state and the gaps to other spins may differ."}}, {"method": "HSE06", "charge": -1, "stable_for_fermi_levels_eV": null, "net_spin_μB": 2, "structure": "One Sc lies on a 6-fold site of Mg, with 6 O at 2.16 to 2.28 Å and 1 Ti at 2.65 Å. One Ti lies on a 6-fold site of Mg, with 6 O at 2.21 to 2.28 Å, 1 Sc at 2.65 Å and 2 Mg at 2.85 Å. Those two atoms are 2.65 Å apart. Its largest moments, in μB, are 1.93 on Ti and -0.27 on Sc.", "energy_eV": {"HSE06": -778.123}, "of_which_Kumagai_Oba_correction_eV": 0.041}], "search": {"charges_tried": [-1, 0, 1, 2, 3, 4], "r2SCAN_relaxations_in_the_small_cell": 228, "r2SCAN_relaxations_in_the_main_cell": 17, "HSE06_relaxations": 7}, "host_crystal": {"lattice": "relaxed in r²SCAN", "primitive_cell_Å": ["2.1022 -2.1022 0.0000", "-2.1022 0.0000 -2.1022", "2.1022 2.1022 0.0000"], "atoms_Å": ["Mg 0.0000 0.0000 0.0000", "O 2.1022 0.0000 0.0000"], "static_permittivity_in_r2SCAN_xx_yy_zz": [9.8, 9.8, 9.8], "supercells": {"small": {"atoms": 78, "nearest_image_Å": 9.9}, "main": {"atoms": 160, "nearest_image_Å": 12.6, "matrix": [[1, 4, 5], [-1, -2, 3], [3, -2, -1]], "k_point": [0.23, -0.23, -0.25]}, "large": {"atoms": 350, "nearest_image_Å": 16}}}, "run_times": ["search of many r²SCAN relaxations, four at a time, in the small cell, 10 runs (78 atoms): 375 to 1,629 s each on 16 vCPUs (AMD EPYC).", "r²SCAN relaxation, in the main cell, 19 runs: 43 to 224 s each on 8 vCPUs (AMD EPYC, Intel Xeon).", "HSE06 band edges, in the primitive cell (2 atoms): 10 s on 32 vCPUs (AMD EPYC).", "r²SCAN band edges, in the primitive cell, 2 runs (2 atoms): 6 to 21 s each on 32 vCPUs (AMD EPYC).", "HSE06 relaxation, in the main cell, 8 runs: 5 to 17 s each on one H100.", "r²SCAN relaxation, in the large cell, 5 runs: 6 to 10 s each on one H100.", "PBE0 relaxation, in the main cell, 5 runs: 5 to 12 s each on one H100.", "PBE0 band edges, in the primitive cell (2 atoms): 7 s on 32 vCPUs (AMD EPYC)."]}